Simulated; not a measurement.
{"formula": "NbO(AsO4)", "space_group": "P4/n", "property": "point defect", "of": {"defect": "N on O's site", "site": ["O", "8g", 0.0464, 0.6974, 0.7675]}, "method": {"name": "HSE06 supercell at one k-point, with the atoms held where r²SCAN left them after a search in PBEsol, and corrected for its size", "program": "VASP 6.6.1, with our DFT code for the band gap and the permittivities, and pydefect 0.10.1 for the correction"}, "notes": ["In such a compound of Nb, HSE06's gap may be too wide as well as too narrow, and the levels' depths err with it.", "The remaining notes are on the crystal's structure and ground state.", "In a wide-gap oxide of Ti, V, Nb, Ta, Mo or W, the gap in r²SCAN is typically 0 to 15% below the measured edge of absorption, by our tests."], "caution": "Some of these results are doubtful; see the notes after them.", "structure": {"origin_choice": 2, "cell": {"a": 6.569, "c": 4.083}, "sites": [["Nb", "2c", 0.25, 0.25, 0.2932], ["As", "2a", 0.25, 0.75, 0], ["O", "2c", 0.25, 0.25, 0.7257], ["O", "8g", 0.0464, 0.6974, 0.7675]], "relaxed_in": "r²SCAN", "starting_structure": "a calculated one, made by putting other elements into a structure from the Materials Project or the Crystallography Open Database and relaxing it with the learned potential PET-OMat"}, "values": {"host_band_gap_eV": 4.83, "stable_charges": [3, 0, -1], "further_charges_may_be_stable": true, "transition_levels": [{"charges": "+3/0", "above_valence_band_eV": 2.15, "below_conduction_band_eV": 2.69}, {"charges": "0/-1", "above_valence_band_eV": 2.21, "below_conduction_band_eV": 2.63}]}, "ground_state": {"method": "r²SCAN", "program": "our DFT code", "energy_above_hull_meV_per_atom": 0, "magnetic_order": "none"}, "notes_on_the_results": {"notes": ["Charges from +3 to −1 were calculated, in a supercell of 84 atoms whose images lie 10.1 Å apart. There, at one mean-value k-point, away from Γ, VASP relaxed 19 defect structures with PBEsol, and then, with r²SCAN, the best at each charge that the defect held. A relaxation stops, often at its first step in the second functional, once it is predicted to gain under 4 meV more in the first or 8 meV in the second, and that gain is counted. One that runs out of steps may have up to 50 meV left. The size correction (after Kumagai and Oba) uses a static permittivity of 7.8 to 16.2 by axis. Of two sites it is on the one that is lowest at a charge of −1, by 0.73 eV in PBEsol. Its other charges were started only there, and on another site its levels may differ.", "VASP then ran HSE06 on five of the defect's structures and on the perfect cell, with the atoms held. Those are the states that were stable in r²SCAN or might become so, and the hybrid hasn't tested any other charge. The valence-band top is the perfect cell's highest level, moved by r²SCAN's step from its k-point to the true top, and the gap of 4.8 eV is HSE06's by our DFT code.", "As the Fermi level rises through the gap, the defect's charge goes from +3 to 0, then −1. (+3/0) lies 2.15 eV above the valence-band top and 2.69 eV below the conduction-band bottom. It takes more than one electron at once (negative U), and there the charge +2 lies 0.04 eV higher and +1 lies 0.94 eV higher. (0/−1) lies 2.21 eV above the valence-band top and 2.63 eV below the conduction-band bottom.", "Counting from the valence-band top, the study from r²SCAN's energies, in the same gap, has (+3/0) at 2.05 eV; (0/−1) at 2.24 eV.", "At a charge of −1, it has 1 As at 1.70 Å and 1 Nb at 1.88 Å, where O had 1 As at 1.68 Å and 1 Nb at 1.99 Å. At a charge of 0, with one unpaired electron and 73% of the atoms' spin on one N, it has 1 As at 1.76 Å and 1 Nb at 2.06 Å, where O had 1 As at 1.68 Å and 1 Nb at 1.99 Å. At a charge of +3, it has 1 O at 1.18 Å, where O had 1 As at 1.68 Å and 1 Nb at 1.99 Å (of which 1 Nb is now 2.38 Å away and 1 As is now 2.06 Å away), and lies 0.6 Å off the site, and one As atom has moved 1.5 Å off its site.", "At a charge of +2, HSE06 leaves a force of 0.8 eV/Å, net of any in the perfect cell, on an atom of a localised state that misses being stable by 0.04 eV, so that state might gain up to some tenths of an eV by relaxing.", "No charge more positive than +3 was calculated, though it may reach one, so a level may be missing. Only the nearest neighbours are listed, so longer bonds may be left out."], "on_the_method": {"known_error": "Only two deep acceptors' levels were checked, which were 0.06 and 0.13 eV deeper than measured."}}, "run_times": {"this_property": ["Our DFT code, r²SCAN single point (14 atoms, 48 k-points): 6 s on 4 vCPUs (AMD EPYC).", "Our DFT code, HSE06 single point with band energies (14 atoms, 45 k-points, bands at 2 k-points): 24 s on 16 vCPUs (Intel Xeon).", "Our DFT code, r²SCAN single point with band energies (14 atoms, 128 k-points, bands at 4 k-points): 11 s on 4 vCPUs (Intel Xeon).", "Our DFT code, r²SCAN DFPT Γ-point phonons, permittivity and Born charges with their ground state (14 atoms, 48 k-points, further k-points of its own for the field's response): 87 s on 4 vCPUs (AMD EPYC).", "pydefect, finite-size charge corrections, 24 runs: 2 to 4 s each on 4 vCPUs, summing to 55 s.", "Its runs, timed or not, include those on the perfect crystal, and the semilocal search for the defect's structures."]}}